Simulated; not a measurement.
{"formula": "Na2FeU2(C2O4)6·4H2O", "space_group": "P-1", "property": "orbital make-up of the electronic states", "method": {"name": "r²SCAN+U (U = 2.5 eV on Fe and 1 eV on uranium), with Löwdin's projections of the states", "program": "dft", "known_error": "We haven't tested it with a U on an f shell, and without a U another choice of orbitals often changes a share by 10 to 60% of itself, and typically moves a centre by 0.1 eV, or by 0.3 for an early metal's d and 0.7 for a metal's p."}, "notes": ["The DFT code projects the states on free atoms' orbitals, made orthogonal by Löwdin's method, and our own script averages over energy, so counts and shares are approximate.", "A shell's centre is the mean energy of the middle 80% of its filled states, over all its element's atoms, and its marks are the means around their 10% and 90% points. Its count includes its share of the bonds, so a formally empty shell has one too.", "What a shell has below the lowest energy that is counted, as in the 2s bands of N, O and F, is left out, so its count can be short.", "Energies are from the valence-band top, and states are counted down to −12 eV. A shell may have gaps between its marks, so its centre is a mean and needn't be a level. Weight in a distant band can pull a mark far out, and the centre too.", "The U lowers the filled states of the shell that it acts on and raises the empty ones, so these figures depend on its size.", "In reality the 5f states of U are much changed by spin–orbit coupling and by correlation, which are left out, so their figures are only a rough guide.", "The shares of the highest filled and the lowest empty state are means over any states that are degenerate with them. Those within 0.3 eV can differ, since a flatter band nearby can outweigh that state.", "The rest of the states lies in shells that aren't named, such as most elements' outer s, or in no orbital, as between the atoms. Most metals' empty p shells aren't projected on, so their neighbours' counts and shares take in part of that weight.", "The d shell of U is wide enough to take in part of the neighbours' states, so its weight in the filled states can be too high.", "The remaining notes are on the crystal's structure and ground state.", "The ground state's moments on uranium are the spins alone, without the orbital moments that spin–orbit coupling brings. The real moments on uranium, and their order, may be quite different, or they may vanish.", "In our tests on oxides, the gap in r²SCAN with a U missed measured ones by 0.5 eV on average, and was about as often too wide as too narrow.", "r²SCAN+U can choose the wrong magnetic order, or give one to a crystal that really has none."], "caution": "The crystal's structure or ground state is in some doubt; see the notes after the results.", "structure": {"cell": {"a": 6.466, "b": 7.844, "c": 12.797, "alpha": 75.95, "beta": 84.95, "gamma": 68.62}, "sites": [["Na", "2i", 0.2525, 0.8333, 0.2883], ["Fe", "1a", 0, 0, 0], ["U", "2i", 0.2651, 0.3361, 0.3026], ["H", "2i", 0.1573, 0.1999, 0.8241], ["H", "2i", 0.2468, 0.9889, 0.8126], ["H", "2i", 0.325, 0.0524, 0.0995], ["H", "2i", 0.4238, 0.8481, 0.0766], ["C", "2i", 0.0257, 0.5905, 0.4787], ["C", "2i", 0.1883, 0.7541, 0.7266], ["C", "2i", 0.1999, 0.5859, 0.0576], ["C", "2i", 0.2817, 0.5478, 0.72], ["C", "2i", 0.308, 0.3835, 0.0412], ["C", "2i", 0.473, 0.9311, 0.4748], ["O", "2i", 0.0185, 0.1679, 0.2719], ["O", "2i", 0.043, 0.2861, 0.4681], ["O", "2i", 0.1353, 0.5989, 0.3925], ["O", "2i", 0.1374, 0.7204, 0.9788], ["O", "2i", 0.1445, 0.468, 0.7243], ["O", "2i", 0.1905, 0.0708, 0.8637], ["O", "2i", 0.1825, 0.5973, 0.1555], ["O", "2i", 0.2897, 0.9408, 0.0998], ["O", "2i", 0.3313, 0.2585, 0.1298], ["O", "2i", 0.328, 0.8293, 0.7309], ["O", "2i", 0.3627, 0.3543, 0.9511], ["O", "2i", 0.3879, 0.9971, 0.3819], ["O", "2i", 0.4845, 0.2328, 0.4715], ["O", "2i", 0.4884, 0.4763, 0.7113]], "relaxed_in": "r²SCAN+U (U = 2.5 eV on Fe and 1 eV on uranium)", "starting_structure": "a measured one from the Crystallography Open Database"}, "values": {"filled_shells": {"Fe 3d": {"electrons_per_atom": 6.1, "centre_eV": -3.21, "lower_mark_eV": -6.1, "upper_mark_eV": -0.2}, "U 6d": {"electrons_per_atom": 1.4, "centre_eV": -6.22, "lower_mark_eV": -9.2, "upper_mark_eV": -2.8}, "U 5f": {"electrons_per_atom": 2.6, "centre_eV": -1.25, "lower_mark_eV": -4.7, "upper_mark_eV": -0.6}, "H 1s": {"electrons_per_atom": 0.3, "centre_eV": -8.63, "lower_mark_eV": -9.4, "upper_mark_eV": -5.5}, "C 2p": {"electrons_per_atom": 1.4, "centre_eV": -6.74, "lower_mark_eV": -8.5, "upper_mark_eV": -3.6}, "O 2p": {"electrons_per_atom": 4.6, "centre_eV": -4.83, "lower_mark_eV": -8.6, "upper_mark_eV": -2.2}}, "shares_within_0.3_eV_of_the_valence_band_top_percent": {"Fe 3d": 92, "O 2p": 5, "C 2p": 2, "the rest": 1}, "shares_within_0.3_eV_of_the_conduction_band_bottom_percent": {"U 5f": 92, "O 2p": 4, "C 2p": 2, "U 6d": 1, "the rest": 1}, "shares_of_the_highest_filled_state_percent": {"Fe 3d": 92, "O 2p": 5, "C 2p": 2, "the rest": 1}, "shares_of_the_lowest_empty_state_percent": {"U 5f": 93, "O 2p": 3, "U 6d": 1, "C 2p": 1, "the rest": 1}, "other_spins_edge_below_the_valence_band_top_eV": 0.54, "other_spins_edge_above_the_conduction_band_bottom_eV": 0.82, "top_and_bottom_have_opposite_spins": true}, "ground_state": {"method": "r²SCAN+U", "program": "dft", "energy_above_hull_meV_per_atom": 45, "magnetic_order": "ferromagnetic", "kind_of_order_is_decided_in_this_method": false}, "notes_on_the_results": {"notes": ["The remaining notes are on the crystal's structure and ground state.", "The magnetic order is undecided, since the lowest states are too close to rank with confidence.", "The electrons with a U may settle in several states, and this is the lowest that a search found in this cell."]}, "run_times": {"this_property": ["r²SCAN+U single point with density of states (53 atoms, 48 k-points, 360-point k-mesh for the density of states, spin-polarised): 8.0 min on 16 vCPUs (AMD EPYC)."]}}